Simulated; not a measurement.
{"formula": "Mn3Si", "space_group": "Fm-3m", "property": "relaxed structure and ground state", "method": {"name": "r²SCAN+rVV10", "program": "dft", "in_general": "The crystal is relaxed with density functional theory in a plane-wave PAW code, using r²SCAN+rVV10, with spin. That is r²SCAN, a meta-GGA functional, with the nonlocal rVV10 term for dispersion forces. DFT starts from a learned potential's guess (PET-MAD or PET-OMat) where that lies near the starting structure, and from the starting structure too where the guess goes far. A few collinear magnetic orders are tried wherever a moment survives, and the relaxation keeps the starting symmetry unless such an order lowers it. All this is at 0 K, for perfectly ordered crystals, without zero-point energy, spin–orbit coupling or a Hubbard U."}, "values": {"volume_Å3_per_atom": 11.15, "density_g_per_cm3": 7.18, "formation_energy_eV_per_atom": -0.242, "cohesive_energy_eV_per_atom": 4.04, "band_gap_eV": 0.0, "magnetic_order": "ferrimagnetic", "net_spin_moment_μB_per_formula_unit": 1.0, "largest_atomic_spin_moment_μB": 3.04}, "structure": {"cell": {"a": 5.629}, "sites": [["Mn", "4a", 0, 0, 0], ["Mn", "8c", 0.25, 0.25, 0.25], ["Si", "4b", 0.5, 0.5, 0.5]], "relaxed_in": "r²SCAN+rVV10", "starting_structure": "a measured one from the Crystallography Open Database", "before_relaxation": {"space_group": "Fm-3m", "cell": {"a": 5.722}, "sites": [["Mn", "4a", 0, 0, 0], ["Mn", "8c", 0.25, 0.25, 0.25], ["Si", "4b", 0.5, 0.5, 0.5]]}}, "measured": ["Measured at an unlisted temperature: a = 5.722 Å (Acta Chemica Scandinavica, 1960; COD 9015794). The relaxed volume is 4.8% smaller."], "notes_on_the_results": {"notes": ["Relaxed Mn₃Si: space group Fm-3m, 4 atoms in the primitive cell, 11.15 Å³ per atom, 7.18 g/cm³", "Neighbours: Mn1 has 8 Mn at 2.44 Å and 6 Si at 2.81 Å. Mn2 has 4 Si at 2.44 Å and 10 Mn (4 at 2.44 and 6 at 2.81 Å). Si has 14 Mn (8 at 2.44 and 6 at 2.81 Å). The shortest Si–Si distance is 3.98 Å.", "Formation energy: −0.242 eV per atom, from antiferromagnetic δ-Mn (space group Im-3m, lower in r²SCAN+rVV10 than its usual form) and Si (space group Fd-3m).", "Cohesive energy: 4.04 eV per atom, from free atoms. The elements' own are Mn 3.46, Si 4.82. The calculated values leave out spin–orbit coupling.", "Magnetism: ferrimagnetic, with a net moment of 1.00 μB per formula unit (μ₀M = 0.261 T). Spins are opposed in all of the Mn1–Mn2 pairs at 2.44 Å and in none of the Mn2–Mn2 pairs at 2.81 Å. The moments within atomic spheres, whose radii are about 0.4 of each atom's shortest bond and so grow with it, are Mn1 3.04, Mn2 −1.07, Si 0.07 μB.", "This is the lowest state found from 14 collinear starts. On the structure relaxed from parallel spins, rougher runs with fewer k-points give the states these energies in meV per Mn, by the share of pairs that are opposed: parallel on Mn1 with Mn2 opposed, −102; 3/4 of Mn1–Mn2 at 2.41 Å and half of Mn2–Mn2 at 2.78 Å, −56; half of Mn1–Mn2 at 2.41 Å and 1/3 of Mn2–Mn2 at 2.78 Å (0.8 to 2.4 μB on Mn), −37; parallel (0.7 to 1.6 μB on Mn), 0. The order that ends lowest has all of Mn1–Mn2 at 2.41 Å and none of Mn2–Mn2 at 2.78 Å opposed. With each relaxed and with the full k-points, this state lies 117 meV per Mn below the state that is the list's zero. The list leaves out further states, from −29 up.", "Band gap (r²SCAN+rVV10): none, so it is a metal. The density of states at the Fermi level, averaged over about 0.1 eV, is 0.51 per eV per atom. Its spin polarisation is 100%, in favour of the majority spin. It is a half-metal: the minority spin has a gap of 1.15 eV, with the Fermi level 0.40 eV above the gap's lower edge."]}, "run_times": {"this_calculation": ["r²SCAN+rVV10 single point, 15 runs: from 3 s (4 atoms, 9×9×9 k-mesh, light settings) to 11 s (8 atoms, 512 k-points, spin-polarised, light settings) on 4 vCPUs (AMD EPYC), summing to 84 s.", "r²SCAN+rVV10 relaxation, 4 runs (4 atoms, spin-polarised): from 5 s (1,024 k-points, 4 steps) to 32 s (9×9×9 k-mesh, 8 steps) on 4 vCPUs, summing to 51 s.", "r²SCAN+rVV10 relaxation, 7 runs (spin-polarised): from 5 s (4 atoms, 17×17×17 k-mesh, 4 steps) to 14 s (8 atoms, 490 k-points, 12 steps) on 16 vCPUs, summing to 53 s.", "r²SCAN+rVV10 single point, 2 runs (spin-polarised, light settings): 11 s (4 atoms, 9×9×9 k-mesh) and 68 s (8 atoms, 512 k-points) on 4 vCPUs (AMD EPYC).", "r²SCAN+rVV10 single point with band energies, 2 runs (4 atoms, 17×17×17 k-mesh, spin-polarised): 8 s (bands at 11 k-points) and 10 s (bands at 177 k-points) on 4 vCPUs (AMD EPYC).", "Together these used 30 vCPU-minutes."]}}